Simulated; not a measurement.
{"formula": "Ba5Ta4O15", "space_group": "P-3m1", "property": "point defect", "of": {"defect": "W on Ta's site", "site": ["Ta", "2c", 0, 0, 0.3137]}, "method": {"name": "DD-RSH-CAM supercell at one k-point, with the atoms held where r²SCAN left them after a search in PBEsol, and corrected for its size", "program": "VASP 6.6.1, with our DFT code for the band gap and the permittivities, and pydefect 0.10.1 for the correction", "known_error": "Seventeen donors' levels were 0.19 eV from measured ones on average, but the six deeper than 0.1 eV were 0.4 off and the worst 1.7."}, "notes": ["Only the nearest neighbours are listed, so longer bonds may be left out.", "The remaining notes are on the crystal's structure and ground state.", "In a wide-gap oxide of Ti, V, Nb, Ta, Mo or W, the gap in r²SCAN is typically 0 to 15% below the measured edge of absorption, by our tests.", "With spin–orbit coupling a gap in r²SCAN is usually too narrow, so it needn't be nearer the real one than the gap without."], "caution": "Some of these results are doubtful; see the notes after them.", "values": {"host_band_gap_eV": 5.64, "stable_charges": [1, 0], "further_charges_may_be_stable": true, "transition_levels": [{"charges": "+1/0", "above_valence_band_eV": 4.55, "below_conduction_band_eV": 1.08}]}, "structure": {"cell": {"a": 5.8, "c": 11.85}, "sites": [["Ba", "1a", 0, 0, 0], ["Ba", "2d", "1/3", "2/3", 0.2114], ["Ba", "2d", "1/3", "2/3", 0.5681], ["Ta", "2c", 0, 0, 0.3137], ["Ta", "2d", "1/3", "2/3", 0.8962], ["O", "3e", 0.5, 0, 0], ["O", "6i", 0.1633, 0.8367, 0.3859], ["O", "6i", 0.1689, 0.8311, 0.8093]], "relaxed_in": "r²SCAN", "starting_structure": "a measured one from the Crystallography Open Database"}, "ground_state": {"method": "r²SCAN", "program": "our DFT code", "energy_above_hull_meV_per_atom": 0, "magnetic_order": "none"}, "notes_on_the_results": {"notes": ["Charges from +1 to −1 were calculated, in a supercell of 72 atoms whose images lie 10.0 Å apart. There, at one mean-value k-point, away from Γ, VASP relaxed ten defect structures with PBEsol, and then, with r²SCAN, the best at each charge that the defect held. A relaxation stops, often at its first step in the second functional, once it is predicted to gain under 4 meV more in the first or 8 meV in the second, and that gain is counted. One that runs out of steps may have up to 50 meV left. The size correction (after Kumagai and Oba) uses a static permittivity of 19 to 49 by axis. Of two sites it is on the one that is lowest at a charge of +1, by 0.75 eV in PBEsol. Its other charges were started only there, and on another site its levels may differ.", "VASP then ran DD-RSH-CAM on three of the defect's structures and on the perfect cell, with the atoms held. Those are the states that were stable in r²SCAN or might become so, and the hybrid hasn't tested any other charge. The valence-band top is the perfect cell's highest level, moved by r²SCAN's step from its k-point to the true top, and the gap of 5.6 eV is DD-RSH-CAM's by our DFT code. These values leave out spin–orbit coupling, which narrows the ground state's gap by 0.11 eV. DD-RSH-CAM's share of exact exchange falls from 100% at short range to 23% at long range, which is the inverse of the crystal's electronic permittivity, and is half way between at 0.3 Å. Where a band edge is made of d levels whose shell isn't full, DD-RSH-CAM's gap can be far too wide: by 1 to 3 eV in the monoxides from MnO to NiO (Liu et al., 2020, J. Phys.: Condens. Matter 32, 015502). In our tests it is 0.7 eV too wide in TiO₂, whose shell is empty, and in LiCoO₂, whose cobalt has no moment, it is 6.5 eV where HSE06 gives 4.2.", "As the Fermi level rises through the gap, the defect's charge goes from +1 to 0. (+1/0) lies 4.55 eV above the valence-band top and 1.08 eV below the conduction-band bottom. No negative state was found to be stable in the gap (but no starting structure put a second electron into the first one's distortion).", "Counting from the valence-band top, the study from r²SCAN's energies, in HSE06's gap of 4.5 eV, has (+1/0) at 3.67 eV. That puts (+1/0) 0.86 eV below HSE06's conduction-band bottom. That study's energy at a charge of 0 isn't plain r²SCAN's, whose self-interaction tends to spread a carrier. The trapped electron's energy is taken from its orbital, as calculated in the same structure without that carrier.", "At a charge of +1, it has 6 O at 1.79 to 2.16 Å, where Ta had 6 O at 1.85 to 2.24 Å. At a charge of 0, with one unpaired electron and 77% of the atoms' spin on one W, it has 6 O at 1.80 to 2.22 Å, where Ta had 6 O at 1.85 to 2.24 Å.", "At a charge of +1, DD-RSH-CAM leaves a force of 1.0 eV/Å, net of any in the perfect cell, on an atom, so that state might gain up to some tenths of an eV by relaxing. With self-interaction taken out, the study in r²SCAN traps an electron 0.86 eV from the conduction-band bottom, at a charge of 0. Methods can differ by half an eV or more on such a carrier, even on one structure.", "Where W has a partly filled d or f shell, its levels are less sure, since its structures and spins are r²SCAN's, and a hybrid too can misplace such a shell. At a charge of −1 the extra electrons spread widely from each of the search's usual starting structures that settled in PBEsol, whose conduction band lies too low. So four distorted starting structures were relaxed again at a k-point where that band lies 0.18 eV higher. None gave a settled structure with those electrons localised in the gap. A DX centre isn't ruled out."]}, "run_times": {"this_property": ["Our DFT code, r²SCAN DFPT permittivity and Born charges with their ground state (24 atoms, 36 k-points, further k-points of its own for the field's response): 17 s on 16 vCPUs (AMD EPYC).", "Our DFT code, RPA@r²SCAN dielectric matrix at one q-point with its ground state (24 atoms, 4 k-points, 1,440 empty bands, 150 eV screening cutoff): 47 s on 16 vCPUs (AMD EPYC).", "Our DFT code, DD-RSH-CAM single point (24 atoms, 36 k-points): 75 s on 16 vCPUs (AMD EPYC).", "Our DFT code, DD-RSH-CAM's screened stand-in single point with band energies (24 atoms, 36 k-points, bands at 1 k-point): 88 s on 16 vCPUs (AMD EPYC).", "Our DFT code, HSE06 single point with band energies (24 atoms, 36 k-points, bands at 1 k-point): 71 s on 16 vCPUs (AMD EPYC).", "Our DFT code, r²SCAN single point with band energies (24 atoms, 75 k-points, bands at 4 k-points): 15 s on 4 vCPUs (AMD EPYC).", "Our DFT code, r²SCAN DFPT Γ-point phonons, permittivity and Born charges with their ground state (24 atoms, 36 k-points, further k-points of its own for the field's response): 56 s on 16 vCPUs (AMD EPYC).", "pydefect, finite-size charge corrections, 16 runs: 2 to 3 s each on 4 vCPUs (AMD EPYC), summing to 39 s.", "Its runs, timed or not, include those on the perfect crystal, and the semilocal search for the defect's structures."]}}